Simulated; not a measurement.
{"material": "amorphous Ca₀.₉Al₀.₁O₁.₀₅ on GaAs", "family": "amorphous insulators on silicon, germanium and other cubic channels", "design": {"channel": "GaAs", "host": "Ca", "guest": "Al", "share": 0.1, "nitrogen": 0}, "what": "one periodic stack of amorphous Ca₀.₉Al₀.₁O₁.₀₅ and GaAs(001), with two interfaces", "formula": "Al8Ca67Ga48As40O91", "method": "A stack is periodic, with two abrupt interfaces on GaAs(001), and has no native oxide, interlayer, hydrogen or fixed charge. Both of the channel's faces end in Ga. The insulator has just enough extra anions to take the electrons of the faces' cut bonds. The insulator was melted and quenched between the faces by the learned potential PET-MAD, with every mass set to 25 u, under restraints that keep the channel whole, its back bonds free of anions, the anions apart and the film unpolarised. Then r²SCAN relaxed it for up to about eight steps at one k-point, with the channel's inner planes held, and lined up the two sides by the potentials at their atoms. The insulator's edges are medians over 6 cells of the glass alone, which PET-MAD quenched and r²SCAN relaxed. They are from PBE0 with 1/ε∞ of exact exchange, in one snapshot of PET-MAD's zero-point and 300 K vibrations. The channel's edges are HSE06's at r²SCAN's lattice, with the valence edge raised as spin–orbit coupling raises r²SCAN's. The code is our DFT code, but for the channel's lattice and spin–orbit shift and the glass's ε∞, which are VASP's.", "check_against_measurements": {"summary": "This method failed its check, against internal photoemission from one group on 12 channels and photoemission from seven groups on silicon. Between channels, a change in the insulator's conduction edge over the channel's valence edge was 0.68 eV off (root mean square), where 0.5 was allowed and predicting no change gives 0.70. A change of insulator was 0.69 eV off for electrons, against 0.64, and 0.87 for holes, against 0.92. Without silica, both were about twice as far off as predicting no change. Against internal photoemission, the conduction edges of insulators other than silica lay 0.5 eV too low on silicon, on average, and 0.5 eV too high on germanium. Barriers for holes were 0.7 eV too high on average, and Al₂O₃'s and HfO₂'s on silicon 0.9 to 2.3 eV too high. Nine of the alloy channels weren't compared, SiGe among them. The channel's gap, which the barrier for electrons subtracts, is unchecked, as are the density, the permittivity and the bonds.", "properties": {}}, "caveats": ["The potential feels no long-range field, and it sets where the ions near the interface end up, and so the interface's dipole. Melting eight pairs again in r²SCAN moved their mean barriers by up to 0.7 eV, and the standard errors leave that out.", "A stack has a gap if r²SCAN gives it over 0.3 eV at its one k-point. The others are averaged in, and the mean is unsound if they are the majority.", "By our own rule, a cell is partly crystallised if its cations' strongest Bragg peak is over half a perfect crystal's. Glassy ones have 0.15 to 0.4 of it, and some lie between.", "The hybrid's gaps of these glasses can miss those of real films by about 2 eV either way. Silica's is 9.9 eV against a measured 8.9 (Afanas'ev and Stesmans, 2000)."], "this_stack": {"electron_barrier_ev": 2.013, "hole_barrier_ev": 2.053, "r2scan_gap_at_one_k_point_ev": 1.867}, "mean_of_all_stacks": {"electron_barrier_ev": 1.645, "hole_barrier_ev": 2.421, "percent_with_a_gap": 100.0}, "partly_crystallised": false, "strongest_bragg_peak_of_the_cations": 0.173, "mean_atom_of_the_channel_faces": {"bonds_to_insulator_anions": 2.0, "bonds_to_insulator_cations": 0.062, "bonds_along_the_face": 0.0, "share_with_under_four_bonds": 0.0}, "largest_force_left_ev_angstrom": 0.276, "quench_ps": 13.8, "structure_from_learned_potential": {"lattice_angstrom": [[11.336, 0.0, 0.0], [0.0, 11.336, 0.0], [0.0, 0.0, 42.399]], "sites_fractional": [["Ga", 0.9905, 0.0017, 0.3342], ["Ga", 0.2787, 0.2767, 0.3365], ["Ga", 0.9901, 0.4902, 0.3291], ["Ga", 0.2785, 0.749, 0.3366], ["Ga", 0.483, 0.9822, 0.3334], ["Ga", 0.8018, 0.2583, 0.3381], ["Ga", 0.5136, 0.4886, 0.3325], ["Ga", 0.783, 0.7826, 0.3405], ["As", 0.1362, 0.3773, 0.3012], ["As", 0.3742, 0.1271, 0.302], ["As", 0.1307, 0.8706, 0.3049], ["As", 0.3886, 0.6227, 0.3011], ["As", 0.6466, 0.366, 0.302], ["As", 0.8813, 0.1257, 0.299], ["As", 0.6355, 0.8772, 0.3041], ["As", 0.8682, 0.6321, 0.3008], ["Ga", 0.007, 0.2544, 0.2671], ["Ga", 0.2481, 0.9981, 0.2686], ["Ga", 0.0028, 0.7518, 0.2685], ["Ga", 0.2555, 0.5046, 0.2673], ["Ga", 0.5051, 0.2508, 0.2683], ["Ga", 0.749, 0.0015, 0.2673], ["Ga", 0.5067, 0.754, 0.2682], ["Ga", 0.7516, 0.5029, 0.2669], ["As", 0.125, 0.125, 0.234], ["As", 0.375, 0.375, 0.234], ["As", 0.125, 0.625, 0.234], ["As", 0.375, 0.875, 0.234], ["As", 0.625, 0.125, 0.234], ["As", 0.875, 0.375, 0.234], ["As", 0.625, 0.625, 0.234], ["As", 0.875, 0.875, 0.234], ["Ga", 0.0, 0.0, 0.2005], ["Ga", 0.25, 0.25, 0.2005], ["Ga", 0.0, 0.5, 0.2005], ["Ga", 0.25, 0.75, 0.2005], ["Ga", 0.5, 0.0, 0.2005], ["Ga", 0.75, 0.25, 0.2005], ["Ga", 0.5, 0.5, 0.2005], ["Ga", 0.75, 0.75, 0.2005], ["As", 0.125, 0.375, 0.1671], ["As", 0.375, 0.125, 0.1671], ["As", 0.125, 0.875, 0.1671], ["As", 0.375, 0.625, 0.1671], ["As", 0.625, 0.375, 0.1671], ["As", 0.875, 0.125, 0.1671], ["As", 0.625, 0.875, 0.1671], ["As", 0.875, 0.625, 0.1671], ["Ga", 0.0, 0.25, 0.1337], ["Ga", 0.25, 0.0, 0.1337], ["Ga", 0.0, 0.75, 0.1337], ["Ga", 0.25, 0.5, 0.1337], ["Ga", 0.5, 0.25, 0.1337], ["Ga", 0.75, 0.0, 0.1337], ["Ga", 0.5, 0.75, 0.1337], ["Ga", 0.75, 0.5, 0.1337], ["As", 0.125, 0.125, 0.1003], ["As", 0.375, 0.375, 0.1003], ["As", 0.125, 0.625, 0.1003], ["As", 0.375, 0.875, 0.1003], ["As", 0.625, 0.125, 0.1003], ["As", 0.875, 0.375, 0.1003], ["As", 0.625, 0.625, 0.1003], ["As", 0.875, 0.875, 0.1003], ["Ga", 0.0012, 0.9983, 0.065], ["Ga", 0.2466, 0.2568, 0.0661], ["Ga", 0.0042, 0.4953, 0.067], ["Ga", 0.2489, 0.7511, 0.0645], ["Ga", 0.4999, 0.0024, 0.0659], ["Ga", 0.749, 0.2481, 0.0654], ["Ga", 0.4934, 0.5042, 0.0661], ["Ga", 0.7448, 0.7553, 0.0687], ["As", 0.1373, 0.3918, 0.0301], ["As", 0.3697, 0.1299, 0.0331], ["As", 0.1167, 0.864, 0.0296], ["As", 0.3784, 0.6316, 0.0279], ["As", 0.6062, 0.3694, 0.0331], ["As", 0.8853, 0.1325, 0.029], ["As", 0.6314, 0.8794, 0.0327], ["As", 0.8655, 0.6204, 0.0393], ["Ga", 0.0426, 0.2496, 0.9957], ["Ga", 0.2311, 0.0182, 0.0015], ["Ga", 0.9658, 0.7332, 1.0], ["Ga", 0.2717, 0.5038, 0.9889], ["Ga", 0.4559, 0.2748, 0.9957], ["Ga", 0.7879, 0.969, 0.9989], ["Ga", 0.5345, 0.7357, 0.9972], ["Ga", 0.7218, 0.5191, 0.0073], ["O", 0.2733, 0.9649, 0.4075], ["Ca", 0.5795, 0.0475, 0.4373], ["O", 0.7419, 0.2087, 0.3767], ["O", 0.2045, 0.7251, 0.7193], ["Ca", 0.7187, 0.8284, 0.4817], ["Ca", 0.6188, 0.5776, 0.6055], ["O", 0.9432, 0.2477, 0.4394], ["O", 0.4319, 0.721, 0.5228], ["O", 0.3311, 0.1758, 0.837], ["O", 0.1255, 0.1219, 0.9814], ["Ca", 0.2376, 0.0419, 0.5981], ["O", 0.9007, 0.5015, 0.9174], ["O", 0.1481, 0.478, 0.4107], ["Ca", 0.7295, 0.0723, 0.5301], ["Ca", 0.8853, 0.0555, 0.4646], ["O", 0.4909, 0.42, 0.9019], ["O", 0.0564, 0.3938, 0.4868], ["O", 0.2396, 0.6838, 0.3746], ["O", 0.4333, 0.5328, 0.6061], ["Ca", 0.2039, 0.5696, 0.753], ["O", 0.1751, 0.6434, 0.474], ["Al", 0.4025, 0.917, 0.3905], ["O", 0.5613, 0.7586, 0.5878], ["O", 0.7539, 0.433, 0.5995], ["Ca", 0.1632, 0.1741, 0.8692], ["Al", 0.4431, 0.2246, 0.5627], ["O", 0.2067, 0.0801, 0.7583], ["O", 0.7385, 0.7162, 0.3776], ["O", 0.0537, 0.4371, 0.5802], ["Ca", 0.0554, 0.9768, 0.5283], ["Ca", 0.0094, 0.9036, 0.8831], ["Ca", 0.1291, 0.5334, 0.8416], ["O", 0.9075, 0.2121, 0.6199], ["Ca", 0.0998, 0.91, 0.3947], ["Ca", 0.711, 0.2302, 0.5957], ["O", 0.2413, 0.5732, 0.9501], ["Ca", 0.2517, 0.893, 0.7433], ["O", 0.1886, 0.4338, 0.793], ["O", 0.8878, 0.8956, 0.3564], ["Ca", 0.1825, 0.4195, 0.536], ["O", 0.5414, 0.2114, 0.9634], ["Ca", 0.5591, 0.9581, 0.5884], ["O", 0.6248, 0.6967, 0.8436], ["Ca", 0.8404, 0.8259, 0.5564], ["Ca", 0.5102, 0.0094, 0.9556], ["Ca", 0.248, 0.4365, 0.6094], ["Ca", 0.2578, 0.1069, 0.4901], ["O", 0.2446, 0.5854, 0.5591], ["Ca", 0.1685, 0.0428, 0.9336], ["O", 0.4959, 0.0377, 0.3766], ["O", 0.2067, 0.4475, 0.7131], ["Ca", 0.943, 0.3004, 0.9084], ["Ca", 0.3515, 0.7142, 0.5955], ["O", 0.8022, 0.5028, 0.4257], ["Ca", 0.4943, 0.5986, 0.8777], ["O", 0.9054, 0.372, 0.3517], ["O", 0.2186, 0.9156, 0.5013], ["O", 0.514, 0.1493, 0.5937], ["O", 0.6596, 0.6534, 0.9078], ["O", 0.1624, 0.377, 0.8738], ["O", 0.64, 0.6651, 0.4587], ["O", 0.5692, 0.0344, 0.9011], ["O", 0.0434, 0.2669, 0.7046], ["Ca", 0.2595, 0.0263, 0.8066], ["O", 0.0279, 0.5164, 0.6693], ["O", 0.9854, 0.6154, 0.9697], ["O", 0.5142, 0.2765, 0.416], ["Ca", 0.2292, 0.7859, 0.8641], ["O", 0.721, 0.0245, 0.9622], ["Ca", 0.6731, 0.4768, 0.9283], ["Ca", 0.7363, 0.2314, 0.9713], ["Ca", 0.4317, 0.4831, 0.5534], ["O", 0.8727, 0.6787, 0.4684], ["O", 0.622, 0.8706, 0.53], ["Ca", 0.5664, 0.6693, 0.4093], ["Ca", 0.9868, 0.2501, 0.5712], ["O", 0.6469, 0.6288, 0.9823], ["Ca", 0.2037, 0.6098, 0.6777], ["O", 0.4066, 0.1321, 0.53], ["O", 0.1899, 0.6814, 0.6264], ["Al", 0.1143, 0.6087, 0.3898], ["O", 0.1597, 0.8261, 0.9166], ["Ca", 0.2287, 0.7208, 0.5207], ["Ca", 0.8556, 0.3003, 0.4944], ["O", 0.0217, 0.0861, 0.3703], ["O", 0.1531, 0.3312, 0.6481], ["O", 0.3155, 0.3154, 0.5699], ["Ca", 0.0147, 0.5448, 0.4509], ["Ca", 0.3007, 0.3738, 0.9198], ["Ca", 0.158, 0.2663, 0.7473], ["O", 0.9389, 0.7987, 0.6022], ["Ca", 0.0556, 0.8043, 0.6434], ["Ca", 0.9373, 0.4192, 0.6262], ["O", 0.9986, 0.5838, 0.3638], ["Ca", 0.0499, 0.1672, 0.659], ["O", 0.9945, 0.103, 0.9011], ["Ca", 0.846, 0.0416, 0.3946], ["O", 0.0746, 0.0762, 0.5713], ["Ca", 0.3324, 0.1539, 0.419], ["Ca", 0.7225, 0.7728, 0.9463], ["O", 0.1757, 0.9752, 0.8557], ["Ca", 0.2892, 0.7343, 0.4349], ["O", 0.6201, 0.5949, 0.5441], ["O", 0.2058, 0.25, 0.4493], ["Al", 0.5608, 0.7371, 0.5462], ["Ca", 0.0618, 0.2843, 0.3927], ["Ca", 0.0654, 0.65, 0.5799], ["Ca", 0.383, 0.4342, 0.397], ["Ca", 0.7151, 0.3137, 0.4313], ["Ca", 0.3091, 0.776, 0.9496], ["Al", 0.1017, 0.3908, 0.6853], ["O", 0.7858, 0.435, 0.9739], ["Ca", 0.4046, 0.9318, 0.5241], ["O", 0.3521, 0.3718, 0.9752], ["O", 0.3004, 0.1655, 0.9092], ["O", 0.4183, 0.832, 0.8686], ["O", 0.044, 0.1451, 0.4938], ["Ca", 0.9354, 0.0103, 0.6054], ["Ca", 0.4959, 0.5788, 0.4862], ["Ca", 0.8105, 0.6721, 0.8726], ["O", 0.4266, 0.097, 0.4646], ["Ca", 0.7827, 0.0526, 0.9115], ["Ca", 0.6091, 0.8442, 0.8806], ["Ca", 0.8628, 0.7786, 0.4177], ["O", 0.8683, 0.8423, 0.9812], ["Ca", 0.3153, 0.3696, 0.8312], ["O", 0.7474, 0.2586, 0.9187], ["O", 0.5569, 0.3184, 0.5468], ["O", 0.7299, 0.4489, 0.4866], ["Ca", 0.7858, 0.5252, 0.3745], ["O", 0.2492, 0.2559, 0.3778], ["O", 0.3751, 0.4247, 0.5017], ["O", 0.5125, 0.8075, 0.9583], ["O", 0.4675, 0.83, 0.4183], ["O", 0.4028, 0.5687, 0.4361], ["O", 0.3232, 0.8457, 0.7899], ["O", 0.0315, 0.7692, 0.5353], ["O", 0.7411, 0.9385, 0.4358], ["O", 0.7575, 0.01, 0.579], ["O", 0.8108, 0.8605, 0.8949], ["Ca", 0.7212, 0.4293, 0.5452], ["O", 0.386, 0.8629, 0.3507], ["Al", 0.0666, 0.2575, 0.4659], ["O", 0.0331, 0.6872, 0.8669], ["O", 0.997, 0.337, 0.9602], ["O", 0.7062, 0.1764, 0.4732], ["Al", 0.9238, 0.4781, 0.9584], ["Ca", 0.4448, 0.7408, 0.8198], ["O", 0.3571, 0.9099, 0.5765], ["Ca", 0.5463, 0.2321, 0.9095], ["O", 0.571, 0.5133, 0.3723], ["O", 0.8186, 0.2491, 0.5433], ["Ca", 0.255, 0.4557, 0.4615], ["Ca", 0.5045, 0.2546, 0.4941], ["O", 0.3235, 0.5955, 0.8449], ["O", 0.978, 0.9363, 0.4326], ["Ca", 0.5465, 0.2314, 0.3675], ["Ca", 0.073, 0.6394, 0.9203], ["Al", 0.76, 0.5697, 0.4619], ["O", 0.3092, 0.9627, 0.9666], ["O", 0.4099, 0.3698, 0.345], ["Ca", 0.0333, 0.7982, 0.4781], ["O", 0.8619, 0.9408, 0.508], ["O", 0.0616, 0.7141, 0.4171], ["Ca", 0.386, 0.0337, 0.8744], ["O", 0.1015, 0.9923, 0.6383]]}, "structure_after_r2scan": {"lattice_angstrom": [[11.336, 0.0, 0.0], [0.0, 11.336, 0.0], [0.0, 0.0, 42.399]], "sites_fractional": [["Ga", 0.9852, 0.9971, 0.3335], ["Ga", 0.2728, 0.2767, 0.3335], ["Ga", 0.9796, 0.491, 0.3314], ["Ga", 0.2636, 0.7425, 0.336], ["Ga", 0.4703, 0.9715, 0.3351], ["Ga", 0.7898, 0.2569, 0.3368], ["Ga", 0.5058, 0.4886, 0.3315], ["Ga", 0.7779, 0.7773, 0.3413], ["As", 0.1282, 0.3816, 0.3013], ["As", 0.3714, 0.1213, 0.3017], ["As", 0.126, 0.8694, 0.3041], ["As", 0.3821, 0.6232, 0.3006], ["As", 0.6425, 0.3682, 0.3011], ["As", 0.877, 0.1238, 0.2987], ["As", 0.6292, 0.8752, 0.3052], ["As", 0.866, 0.6327, 0.3009], ["Ga", 0.0043, 0.2534, 0.2674], ["Ga", 0.2458, 0.9954, 0.2683], ["Ga", 0.0007, 0.7502, 0.2683], ["Ga", 0.253, 0.5032, 0.2671], ["Ga", 0.5029, 0.2484, 0.2685], ["Ga", 0.7451, 0.9986, 0.2678], ["Ga", 0.5047, 0.7531, 0.2684], ["Ga", 0.7517, 0.5028, 0.2669], ["As", 0.125, 0.125, 0.234], ["As", 0.375, 0.375, 0.234], ["As", 0.125, 0.625, 0.234], ["As", 0.375, 0.875, 0.234], ["As", 0.625, 0.125, 0.234], ["As", 0.875, 0.375, 0.234], ["As", 0.625, 0.625, 0.234], ["As", 0.875, 0.875, 0.234], ["Ga", 0.0, 0.0, 0.2005], ["Ga", 0.25, 0.25, 0.2005], ["Ga", 0.0, 0.5, 0.2005], ["Ga", 0.25, 0.75, 0.2005], ["Ga", 0.5, 0.0, 0.2005], ["Ga", 0.75, 0.25, 0.2005], ["Ga", 0.5, 0.5, 0.2005], ["Ga", 0.75, 0.75, 0.2005], ["As", 0.125, 0.375, 0.1671], ["As", 0.375, 0.125, 0.1671], ["As", 0.125, 0.875, 0.1671], ["As", 0.375, 0.625, 0.1671], ["As", 0.625, 0.375, 0.1671], ["As", 0.875, 0.125, 0.1671], ["As", 0.625, 0.875, 0.1671], ["As", 0.875, 0.625, 0.1671], ["Ga", 0.0, 0.25, 0.1337], ["Ga", 0.25, 0.0, 0.1337], ["Ga", 0.0, 0.75, 0.1337], ["Ga", 0.25, 0.5, 0.1337], ["Ga", 0.5, 0.25, 0.1337], ["Ga", 0.75, 0.0, 0.1337], ["Ga", 0.5, 0.75, 0.1337], ["Ga", 0.75, 0.5, 0.1337], ["As", 0.125, 0.125, 0.1003], ["As", 0.375, 0.375, 0.1003], ["As", 0.125, 0.625, 0.1003], ["As", 0.375, 0.875, 0.1003], ["As", 0.625, 0.125, 0.1003], ["As", 0.875, 0.375, 0.1003], ["As", 0.625, 0.625, 0.1003], ["As", 0.875, 0.875, 0.1003], ["Ga", 0.0022, 0.9963, 0.0651], ["Ga", 0.2484, 0.256, 0.0661], ["Ga", 0.0066, 0.4937, 0.067], ["Ga", 0.2462, 0.7529, 0.065], ["Ga", 0.498, 0.0043, 0.0664], ["Ga", 0.7511, 0.2459, 0.0658], ["Ga", 0.4943, 0.504, 0.0666], ["Ga", 0.7464, 0.7537, 0.0689], ["As", 0.1384, 0.3888, 0.0297], ["As", 0.3733, 0.1328, 0.0323], ["As", 0.1155, 0.8641, 0.0289], ["As", 0.3769, 0.6329, 0.0304], ["As", 0.6095, 0.3664, 0.0344], ["As", 0.8853, 0.1307, 0.03], ["As", 0.6323, 0.8822, 0.0346], ["As", 0.8673, 0.6177, 0.0393], ["Ga", 0.036, 0.2469, 0.9965], ["Ga", 0.2305, 0.0229, 0.0016], ["Ga", 0.961, 0.731, 0.9992], ["Ga", 0.2761, 0.5029, 0.9911], ["Ga", 0.4678, 0.2759, 0.9951], ["Ga", 0.7846, 0.9699, 0.9999], ["Ga", 0.5298, 0.7426, 0.0007], ["Ga", 0.7223, 0.5168, 0.0081], ["O", 0.2489, 0.9595, 0.4079], ["Ca", 0.5577, 0.0016, 0.4362], ["O", 0.7259, 0.2037, 0.3747], ["O", 0.1713, 0.668, 0.7218], ["Ca", 0.6923, 0.7867, 0.4843], ["Ca", 0.5737, 0.5389, 0.6045], ["O", 0.9088, 0.2073, 0.4367], ["O", 0.4098, 0.6941, 0.5162], ["O", 0.32, 0.1551, 0.8344], ["O", 0.1262, 0.1262, 0.9809], ["Ca", 0.2017, 0.9809, 0.5943], ["O", 0.9187, 0.4935, 0.9143], ["O", 0.1278, 0.465, 0.4102], ["Ca", 0.7025, 0.0422, 0.5298], ["Ca", 0.853, 0.0188, 0.4653], ["O", 0.4808, 0.3975, 0.9029], ["O", 0.0213, 0.3524, 0.4841], ["O", 0.2134, 0.6815, 0.3733], ["O", 0.3916, 0.4837, 0.6063], ["Ca", 0.164, 0.5133, 0.7541], ["O", 0.147, 0.5944, 0.4777], ["Al", 0.3763, 0.9052, 0.3917], ["O", 0.5014, 0.7207, 0.5873], ["O", 0.7115, 0.3971, 0.5984], ["Ca", 0.1538, 0.1454, 0.8675], ["Al", 0.3786, 0.1676, 0.559], ["O", 0.1786, 0.025, 0.7569], ["O", 0.7263, 0.7087, 0.3775], ["O", 0.014, 0.4041, 0.5781], ["Ca", 0.041, 0.941, 0.5256], ["Ca", 0.0053, 0.8789, 0.8822], ["Ca", 0.1259, 0.52, 0.8472], ["O", 0.8734, 0.1782, 0.6162], ["Ca", 0.082, 0.887, 0.3935], ["Ca", 0.6833, 0.1968, 0.5944], ["O", 0.238, 0.5815, 0.9551], ["Ca", 0.223, 0.8364, 0.7453], ["O", 0.1708, 0.4273, 0.8007], ["O", 0.8835, 0.8914, 0.3557], ["Ca", 0.1443, 0.3875, 0.531], ["O", 0.5506, 0.2208, 0.961], ["Ca", 0.533, 0.9157, 0.5869], ["O", 0.6232, 0.6728, 0.8463], ["Ca", 0.8216, 0.7766, 0.5507], ["Ca", 0.5101, 0.0127, 0.9545], ["Ca", 0.2039, 0.3931, 0.6068], ["Ca", 0.2252, 0.0507, 0.4753], ["O", 0.2144, 0.5409, 0.5591], ["Ca", 0.1615, 0.026, 0.9339], ["O", 0.4746, 0.027, 0.3783], ["O", 0.1489, 0.3877, 0.7146], ["Ca", 0.9564, 0.2898, 0.9078], ["Ca", 0.3046, 0.6633, 0.5966], ["O", 0.7843, 0.4696, 0.4266], ["Ca", 0.4997, 0.5667, 0.8763], ["O", 0.8938, 0.369, 0.3512], ["O", 0.1951, 0.8605, 0.4907], ["O", 0.3998, 0.0616, 0.589], ["O", 0.6404, 0.6332, 0.9131], ["O", 0.1568, 0.3504, 0.8768], ["O", 0.6161, 0.6329, 0.4578], ["O", 0.5743, 0.0261, 0.9011], ["O", 0.9951, 0.2059, 0.7002], ["Ca", 0.2516, 0.9949, 0.8054], ["O", 0.9672, 0.4681, 0.6724], ["O", 0.964, 0.6148, 0.9679], ["O", 0.4925, 0.2789, 0.4122], ["Ca", 0.2345, 0.7749, 0.8658], ["O", 0.7189, 0.0249, 0.9635], ["Ca", 0.5836, 0.4889, 0.9448], ["Ca", 0.7512, 0.2335, 0.9687], ["Ca", 0.3934, 0.4288, 0.5537], ["O", 0.8479, 0.6457, 0.4696], ["O", 0.6026, 0.826, 0.5343], ["Ca", 0.5447, 0.6642, 0.4097], ["Ca", 0.9611, 0.2136, 0.5683], ["O", 0.6315, 0.6254, 0.9864], ["Ca", 0.1468, 0.5587, 0.6789], ["O", 0.3461, 0.0918, 0.523], ["O", 0.1397, 0.6298, 0.6273], ["Al", 0.0977, 0.6022, 0.3921], ["O", 0.1642, 0.8202, 0.918], ["Ca", 0.2066, 0.6855, 0.5235], ["Ca", 0.8242, 0.2724, 0.4922], ["O", 0.0228, 0.082, 0.3687], ["O", 0.1055, 0.302, 0.6472], ["O", 0.2647, 0.275, 0.5654], ["Ca", 0.9886, 0.51, 0.4501], ["Ca", 0.2998, 0.337, 0.919], ["Ca", 0.1188, 0.1932, 0.7391], ["O", 0.8948, 0.7596, 0.5992], ["Ca", 0.0076, 0.763, 0.6408], ["Ca", 0.8969, 0.3846, 0.6244], ["O", 0.9766, 0.5821, 0.3671], ["Ca", 0.0151, 0.1268, 0.6528], ["O", 0.9967, 0.0817, 0.9016], ["Ca", 0.8569, 0.0579, 0.3951], ["O", 0.0345, 0.0338, 0.5695], ["Ca", 0.3225, 0.1496, 0.4137], ["Ca", 0.7176, 0.7635, 0.9486], ["O", 0.1597, 0.9517, 0.8524], ["Ca", 0.2698, 0.7237, 0.4445], ["O", 0.5712, 0.5499, 0.5462], ["O", 0.1686, 0.2229, 0.4419], ["Al", 0.5207, 0.6968, 0.5459], ["Ca", 0.0608, 0.2757, 0.392], ["Ca", 0.0327, 0.6098, 0.5777], ["Ca", 0.3733, 0.4325, 0.3942], ["Ca", 0.6869, 0.2873, 0.4297], ["Ca", 0.3089, 0.7757, 0.9533], ["Al", 0.045, 0.3419, 0.6851], ["O", 0.7646, 0.4424, 0.9701], ["Ca", 0.3606, 0.8945, 0.5228], ["O", 0.3748, 0.3863, 0.975], ["O", 0.2907, 0.141, 0.9079], ["O", 0.4209, 0.8364, 0.8639], ["O", 0.0261, 0.1021, 0.4898], ["Ca", 0.8925, 0.9725, 0.6019], ["Ca", 0.4748, 0.5407, 0.485], ["Ca", 0.8091, 0.6365, 0.8813], ["O", 0.405, 0.0808, 0.4582], ["Ca", 0.7937, 0.0329, 0.9135], ["Ca", 0.6072, 0.8244, 0.881], ["Ca", 0.8424, 0.7682, 0.4186], ["O", 0.8631, 0.8424, 0.9824], ["Ca", 0.3016, 0.3488, 0.8327], ["O", 0.7692, 0.2321, 0.9167], ["O", 0.5162, 0.2496, 0.5506], ["O", 0.6974, 0.4226, 0.4877], ["Ca", 0.7675, 0.5139, 0.3757], ["O", 0.2436, 0.2599, 0.3748], ["O", 0.3532, 0.388, 0.4999], ["O", 0.5116, 0.81, 0.9612], ["O", 0.4439, 0.8234, 0.4205], ["O", 0.3766, 0.5559, 0.4365], ["O", 0.3165, 0.8158, 0.7898], ["O", 0.0053, 0.7296, 0.5333], ["O", 0.7146, 0.894, 0.4425], ["O", 0.7059, 0.0014, 0.5816], ["O", 0.8066, 0.8328, 0.8998], ["Ca", 0.6763, 0.386, 0.5446], ["O", 0.3723, 0.8526, 0.3516], ["Al", 0.0353, 0.2185, 0.4623], ["O", 0.0346, 0.6776, 0.8703], ["O", 0.9723, 0.3307, 0.9625], ["O", 0.6779, 0.1446, 0.4729], ["Al", 0.9066, 0.4757, 0.9552], ["Ca", 0.4425, 0.7226, 0.8202], ["O", 0.263, 0.8299, 0.5652], ["Ca", 0.5792, 0.2268, 0.9065], ["O", 0.5533, 0.5162, 0.372], ["O", 0.7892, 0.2183, 0.5417], ["Ca", 0.2345, 0.4272, 0.4588], ["Ca", 0.4674, 0.2147, 0.4928], ["O", 0.3229, 0.583, 0.8497], ["O", 0.95, 0.9292, 0.4282], ["Ca", 0.5311, 0.2205, 0.3651], ["Ca", 0.0776, 0.6342, 0.9231], ["Al", 0.7357, 0.5385, 0.4618], ["O", 0.3099, 0.9647, 0.9676], ["O", 0.4065, 0.3654, 0.3418], ["Ca", 0.016, 0.7529, 0.4779], ["O", 0.8386, 0.9101, 0.5103], ["O", 0.0516, 0.7017, 0.4219], ["Ca", 0.3948, 0.03, 0.8731], ["O", 0.0582, 0.9463, 0.6355]]}, "definitions": "The barrier for holes is the channel's valence edge less the insulator's, and that for electrons is the insulator's conduction edge less the channel's. By our own rule, the glass's valence edge passes over one filled level for every 20 anions, which in oxides usually puts it 0.2 to 0.7 eV under the highest, and with nitrogen can put it further. Its conduction edge passes over up to as many empty levels that are spread over fewer than ten atoms.", "run_times": ["r²SCAN and HSE06 on the channel's crystal in our DFT code (8 atoms): 46 s on 16 vCPUs (Intel Xeon).", "melt, quench and vibrations of the glass with PET-MAD, 6 runs (113 atoms): 914 to 3,038 s each on 4 vCPUs (AMD EPYC, Intel Xeon).", "r²SCAN relaxation of the glass in our DFT code, 6 runs (113 atoms): 83 to 1,224 s each on 16 vCPUs (AMD EPYC, Intel Xeon).", "levels of the glass in our DFT code, once with HSE06 and twice with dielectric-dependent PBE0, 6 runs (113 atoms): 298 to 519 s each on 16 vCPUs (AMD EPYC, Intel Xeon).", "melt and quench of the insulator on the channel with PET-MAD, 10 runs (254 atoms): 912 to 3,707 s each on 16 vCPUs (AMD EPYC).", "r²SCAN relaxation of the stack in our DFT code, 10 runs (254 atoms): 466 to 1,104 s each on 16 vCPUs (AMD EPYC, Intel Xeon)."]}